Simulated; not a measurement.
{"formula": "Al3BC3", "space_group": "P6_3/mmc", "property": "elastic stiffness", "method": {"name": "r²SCAN, from the stresses under strains of about 1% with the atoms relaxed, at 0 K", "program": "dft", "known_error": "In our tests of r²SCAN on semiconductors and insulators without moments, the bulk modulus was typically 6% from the measured one (167 crystals), and the shear modulus 4%, mostly too high (57)."}, "notes": ["The constants are the independent ones, in Voigt's notation, with x along a and y in the plane of a and b.", "The first three moduli are a polycrystal's, as Hill's means of Reuss's and Voigt's bounds, and they give the sound speeds and the Debye temperature. The hydrostatic bulk modulus is a single crystal's, in the limit of zero pressure. The minimum conductivity is Cahill's estimate of what vibrations alone would carry in the same solid fully disordered, at high temperature, and isn't the crystal's.", "An elastically stable crystal can still have unstable vibrations.", "The remaining notes are on the crystal's structure and ground state.", "The gap in r²SCAN is typically 20 to 30% too narrow, by our tests."], "caution": "Some of these results are doubtful; see the notes after them.", "structure": {"cell": {"a": 3.411, "c": 15.781}, "sites": [["Al", "2b", 0, 0, 0.25], ["Al", "4f", "1/3", "2/3", 0.1222], ["B", "2a", 0, 0, 0], ["C", "2c", "1/3", "2/3", 0.25], ["C", "4e", 0, 0, 0.091]], "relaxed_in": "r²SCAN", "starting_structure": "a calculated one from the Materials Project"}, "values": {"bulk_modulus_GPa": 159, "shear_modulus_GPa": 62.4, "young_modulus_GPa": 166, "poisson_ratio": 0.33, "elastically_stable": true, "elastic_constants_GPa": {"C11": 309, "C12": 112, "C13": 61.9, "C33": 344, "C44": 25.0}, "density_g_per_cm3": 2.67, "hydrostatic_bulk_modulus_GPa": 159, "bulk_modulus_bounds_GPa": [159, 159], "shear_modulus_bounds_GPa": [46.7, 78.1], "universal_anisotropy_index": 3.4, "bulk_over_shear_modulus": 2.55, "young_moduli_along_x_y_z_GPa": [264, 264, 326], "linear_compressibilities_along_x_y_z_per_TPa": [2.06, 2.06, 2.17], "longitudinal_sound_speed_km_per_s": 9.53, "transverse_sound_speed_km_per_s": 4.83, "mean_sound_speed_km_per_s": 5.42, "debye_temperature_K": 718, "minimum_lattice_thermal_conductivity_W_per_m_K": 2.1}, "measured": ["Measured on Al3BC3 (phase not stated): Young's modulus 163 GPa (ceramic).", "Measured on Al3BC3 (phase not stated): bulk modulus 123 GPa (ceramic).", "Measured on Al3BC3 (phase not stated): density 2.58 g/cm³ (ceramic).", "Measured on Al3BC3 (phase not stated): shear modulus 64 GPa (ceramic)."], "ground_state": {"method": "r²SCAN", "program": "dft", "energy_above_hull_meV_per_atom": 6, "magnetic_order": "none"}, "notes_on_the_results": {"notes": ["The crystal is so anisotropic that its polycrystal's shear modulus, and what follows from that, is only a rough guide.", "The remaining notes are on the crystal's structure and ground state.", "The crystal lies 6 meV per atom above another structure of this formula, one from the Materials Project in space group P6_3cm."]}, "run_times": {"this_property": ["r²SCAN relaxation in a fixed cell for the elastic constants, 5 runs (14 atoms, 162 k-points): from 6 s (1 step) to 23 s (6 steps) on 4 vCPUs, summing to 71 s."]}}